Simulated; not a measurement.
{"formula": "LiAgNpBr6", "space_group": "P-31c", "property": "magnetic ground state among collinear orders", "method": {"name": "r²SCAN+U (U = 1 eV on Np)", "program": "dft", "known_error": "Our tests don't give its error for the magnetic order of a compound of Np or Pu, and it can choose the wrong order, or give one to a crystal that really has none."}, "notes": ["The moments are spins alone, and a site's is that within a sphere whose radius is about 0.4 of its atom's shortest bond.", "The values with spin–orbit coupling rest on a further run, with no atom moved and the spins started along c. All the others leave it out. A small change in an actinide's spin doesn't show that the coupling matters little.", "The moments on neptunium are the spins alone, without the orbital moment, which opposes the spin and is usually as large or larger. The real moments on neptunium, and their order, may be quite different, or they may vanish."], "caution": "Some of these results are doubtful; see the notes after them.", "structure": {"cell": {"a": 6.928, "c": 12.805}, "sites": [["Li", "2c", "1/3", "2/3", 0.25], ["Ag", "2b", 0, 0, 0], ["Np", "2d", "2/3", "1/3", 0.25], ["Br", "12i", 0.0022, 0.3454, 0.1268]], "relaxed_in": "r²SCAN+U (U = 1 eV on Np)", "starting_structure": "a calculated one from the Alexandria database"}, "values": {"magnetic_order": "ferromagnetic", "kind_of_order_is_decided_in_this_method": false, "net_moment_μB_per_formula_unit": 3.0, "magnetisation_T": 0.13, "site_moments_μB": {"Np": 3.0, "Br": -0.03}, "with_spin_orbit": {"sizes_of_spin_moments_μB": {"Np": 2.85}, "net_spin_moment_μB_per_formula_unit": 2.88}, "without_it_on_the_same_k_points": {"sizes_of_spin_moments_μB": {"Np": 3.0}, "net_spin_moment_μB_per_formula_unit": 3.0}, "list_of_orders": [{"order": "spins opposed in 2/3 of the Np–Np pairs at 6.93 Å and half at 7.55 Å", "energy_meV_per_magnetic_atom": -0.3}, {"order": "spins opposed in 2/3 of the Np–Np pairs at 6.93 Å and 2/3 at 7.55 Å", "energy_meV_per_magnetic_atom": -0.3}, {"order": "spins opposed in 2/3 of the Np–Np pairs at 6.93 Å and 1/3 at 7.55 Å", "energy_meV_per_magnetic_atom": -0.2}, {"order": "spins opposed in none of the Np–Np pairs at 6.93 Å and all at 7.55 Å", "energy_meV_per_magnetic_atom": -0.1}, {"order": "parallel spins", "energy_meV_per_magnetic_atom": 0}]}, "ground_state": {"method": "r²SCAN+U", "program": "dft", "energy_above_hull_meV_per_atom": 7}, "notes_on_the_results": {"notes": ["By their coarse meshes of k-points, the list's energies can be several meV off.", "The lowest orders that were compared lie within 1 meV per magnetic atom of each other, so in this method the crystal would order only below about 10 K, if at all, unless other pairs of spins couple more strongly.", "The magnetic order is undecided, since the lowest states are too close to rank with confidence. One of them has opposed spins and no net moment, and the values are for another.", "No state is clearly lower than this one, of those found from six collinear starts. The list's distances and energies, per Np, are from rougher runs with fewer k-points, on the structure relaxed from parallel spins. With the full k-points, and relaxed only where that promised a gain, the best other state lies 0.3 meV per Np lower. That is so slight that parallel spins are shown by convention. The gap depends on the order: in r²SCAN+U and on the same k-points, another state, with opposed spins and no net moment, has a gap that is 0.07 eV wider. The list leaves out further states, from 0.0 up.", "The electrons with a U may settle in several states, and this is the lowest that a search found in this cell. A run that starts from free atoms' orbitals, with high parallel spins, ends instead in another insulating state. That lies 22 meV per atom above the lowest state that a search of the orbitals finds, with both on a starting guess that a learned potential had relaxed and DFT hadn't."]}}